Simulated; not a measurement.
{"formula": "Rb2LiNp2Se6", "space_group": "C2/m", "property": "magnetic ordering temperature, exchange couplings and magnons", "method": {"name": "r²SCAN+rVV10 fit to collinear orders' energies, with a classical Monte Carlo", "program": "The DFT code and UppASD 6.0.2", "known_error": "Our tests had too few crystals with such spins to give its error."}, "notes": ["These values belong to the calculated collinear order, which may well not be the real one, and another order would have others.", "The couplings are from the energies of collinear orders, with the relaxed crystal held. 16 runs were made, in cells of up to 22 atoms. The k-meshes have 30 to 64 points. The order's distortion, which is averaged out of the structure, is left out of these runs too. It lowers the calculated order, so the model can understate that order's stability and its ordering temperature.", "The Curie–Weiss temperature is much rougher than an ordering temperature, and can have the wrong sign where couplings compete.", "With the same couplings, quantum spins S would have mean-field and Curie–Weiss temperatures (S + 1)/S times as large as these classical ones.", "The remaining notes are on the crystal's structure and ground state.", "A partly filled 5f shell has several states in r²SCAN, and a calculation can end in one that is up to 0.1 eV per atom above the lowest, with another gap and another ranking of the magnetic orders.", "The ground state's moments on neptunium are the spins alone, without the orbital moments that spin–orbit coupling brings. The real moments on neptunium, and their order, may be quite different, or they may vanish.", "r²SCAN puts the filled 5f levels of neptunium too high and the empty ones too low, so the real gap may be much wider than r²SCAN's.", "r²SCAN+rVV10 can choose the wrong magnetic order, or give one to a crystal that really has none."], "caution": "Some of these results are doubtful; see the notes after them.", "values": {"neel_temperature_K": null}, "structure": {"cell": {"a": 7.12, "b": 12.441, "c": 8.251, "beta": 105.74}, "sites": [["Rb", "4g", 0, 0.1598, 0], ["Li", "2c", 0, 0, 0.5], ["Np", "4h", 0, 0.3345, 0.5], ["Se", "4i", 0.2871, 0, 0.3084], ["Se", "8j", 0.2325, 0.1725, 0.6889]], "relaxed_in": "r²SCAN+rVV10", "starting_structure": "a calculated one from the Alexandria database"}, "ground_state": {"method": "r²SCAN+rVV10", "program": "dft", "energy_above_hull_meV_per_atom": 95, "magnetic_order": "antiferromagnetic"}, "notes_on_the_results": {"notes": ["Because of the f moments of Np, none of the figures below is given as a value.", "They are fitted to E = −Σ J e·e over pairs of unit vectors, so a positive J favours parallel spins. There are 7 couplings, out to 8.3 Å, which take in those of longer bonds. Of the couplings, 1 is too small to tell from none, and taken as none. The fit has no separate term for one bond within that reach, at 8.32 Å, so its coupling is either missing or taken in by others. The fit misses the energies by 0.35 meV per spin, where those energies span 110 meV per spin. The spins are Np 2.5 μB, by the orders' net moments. Spin–orbit coupling is left out, and the functional describes the f moments of Np badly, so what follows may be far from the truth.", "The chief couplings in meV, each with the first atom's number of such neighbours and how their spins lie: Np–Np +9.9 (1 at 4.12 Å, parallel), +17.5 (2 at 4.13 Å, half opposed), −27.3 (2 at 7.12 Å, opposed), +13.0 (4 at 7.17 Å, half opposed), −5.9 (2 at 8.23 Å, opposed), −0.28 (2 at 8.32 Å, half opposed).", "All of one atom's couplings add up to: Np +76.3 meV. In such a sum each counts as positive where it favours this order. In the model, parallel spins lie 23 meV per spin above this order, with the structure held.", "Cooled in UppASD, the model ends in a spiral or canted state, 7.4 meV per spin below this order. That gain is 16.2% of the cooled state's energy. In that state the Np–Np pairs at 4.13 Å that are opposed in this order have a mean cosine of +0.31, and the Np–Np pairs at 7.17 Å that are opposed in this order have a mean cosine of +0.31.", "In a classical Monte Carlo (UppASD) the cooled state orders at 153 K, against 347 K in mean field. That state isn't the collinear order that was calculated. In one direction its order has next to no stiffness, since its layers or chains are hardly coupled or since couplings cancel, and a lone layer or chain of such spins never quite orders. So the Monte Carlo's figure is only an estimate: the temperature at which the order spreads across the finite sample that was simulated, or across one of its layers. Whether and where the real crystal orders would depend on its anisotropy and on quantum fluctuations, which are left out. The Curie–Weiss temperature is +116 K for these classical spins.", "The fit has strong couplings of opposite signs at about 7.1 Å. They may stand in for a longer bond that it lacks, in which case its ordering temperature and magnons may be far off.", "The remaining notes are on the crystal's structure and ground state.", "In its magnetic order, a distortion strains the crystal by up to 1.5% and shifts atoms by up to 0.04 Å, which is averaged out in the structure that is given.", "The ground state's band edges weren't searched for again with spin–orbit coupling, so its gap with that may be too wide."]}, "run_times": {"this_property": ["r²SCAN+rVV10 single point, 16 runs (spin-polarised): from 38 s (22 atoms, 30 k-points) to 10 min (22 atoms, 32 k-points) on 16 vCPUs, summing to 77 min.", "UppASD, classical Heisenberg Monte Carlo temperature scan with the model's ground state (4 spins and 26 couplings per cell, supercells of some thousands of spins): 89 s on 16 vCPUs (AMD EPYC).", "Together these used 21 vCPU-hours."]}}